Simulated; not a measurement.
{"formula": "Li2TeBr6", "space_group": "P-31m", "property": "effective masses", "method": {"name": "r²SCAN+rVV10 without spin–orbit coupling or phonons, as the bare bands' conductivity masses, averaged over each edge's carriers at 300 K", "program": "The DFT code and BoltzTraP2 26.3.1", "known_error": "In our tests against HSE06 with spin–orbit coupling, r²SCAN's mean masses were 8% off for the electrons of 12 semiconductors and 13% off for the holes of nine, which were mostly too light."}, "notes": ["A carrier's mass is the harmonic mean over directions.", "The distance to the next band is the least at one k-point, among the states within 0.1 eV of the edge.", "Spin–orbit coupling on its heavy atoms can change the masses markedly.", "The remaining notes are on the crystal's structure and ground state.", "The gap of a halide in r²SCAN+rVV10 is typically 25 to 35% too narrow, by our tests.", "With spin–orbit coupling a gap in r²SCAN+rVV10 is usually too narrow, so it needn't be nearer the real one than the gap without."], "values": {"electron_mass_mₑ": 1.0, "electron_masses_by_direction_mₑ": {"in the ab plane": 1.1, "along c": 0.79}, "electron_density_of_states_mass_mₑ": 3.0, "effective_density_of_conduction_states_at_300_K_per_cm3": 1.3e+20, "conduction_bottom_at": "A", "distance_to_the_next_conduction_band_eV": 0.0, "hole_mass_mₑ": 1.6, "hole_masses_by_direction_mₑ": {"in the ab plane": 2.2, "along c": 1.0}, "hole_density_of_states_mass_mₑ": 2.1, "effective_density_of_valence_states_at_300_K_per_cm3": 7.8e+19, "valence_top_at": "A", "distance_to_the_next_valence_band_eV": 0.57}, "structure": {"cell": {"a": 6.723, "c": 6.286}, "sites": [["Li", "2c", "1/3", "2/3", 0], ["Te", "1a", 0, 0, 0], ["Br", "6k", 0.3336, 0, 0.2458]], "relaxed_in": "r²SCAN+rVV10", "starting_structure": "a calculated one, made by putting other elements into a structure from the Materials Project or the Crystallography Open Database and relaxing it with the learned potential PET-OMat"}, "ground_state": {"method": "r²SCAN+rVV10", "program": "dft", "energy_above_hull_meV_per_atom": 0, "magnetic_order": "none"}, "run_times": {"this_property": ["r²SCAN+rVV10 single point with band energies (9 atoms, 4×4×4 k-mesh, bands at 37 k-points): 10 s on 4 vCPUs (Intel Xeon).", "r²SCAN+rVV10 single point with band energies, 5 runs (9 atoms, 4×4×4 k-mesh): from 4 s (bands at 80 k-points) to 7 s (bands at 320 k-points) on 16 vCPUs (AMD EPYC), summing to 27 s.", "BoltzTraP2, band interpolation and Boltzmann transport (9 atoms, 4 bands, 550 irreducible k-points): 45 s on 4 vCPUs (Intel Xeon).", "Together these used 11 vCPU-minutes."]}}